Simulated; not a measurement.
{"formula": "C4H8MoNO3S2", "space_group": "P2_1", "property": "Bader charges", "method": {"name": "r²SCAN+rVV10, with Bader's analysis of the density", "program": "our DFT code", "known_error": "In our tests on over 100 crystals, our DFT code's and VASP's mean charges of an element differed by 0.01 e in the median, and by about 0.3 e at most, in perchlorates, where our DFT code's match a calculation with all the electrons."}, "notes": ["Sites are numbered by element in the order of the structure's list, and are given only where an element's atoms differ by 0.05 e or more.", "A Bader charge is not an oxidation state: in a salt it's usually smaller, and in an alloy it also counts how the atoms share the space.", "Our own script averages the atoms' charges, and gives any maximum of the density on a bond between two like atoms of a non-metal or metalloid to those atoms.", "The remaining notes are on the crystal's structure and ground state.", "In a crystal of molecules, the gap in r²SCAN+rVV10 was typically 35 to 45% narrower than by G₀W₀ in our tests."], "values": {"mean_charges_e": {"N": -1.16, "H": 0.17, "Mo": 1.89, "C": 0.58, "O": -1.08, "S": -0.58}, "charges_of_unlike_sites_e": {"H1": 0.45, "H2": 0.08, "H3": 0.46, "H4": 0.07, "H5": 0.07, "H6": 0.06, "H7": 0.09, "H8": 0.08, "H9": 0.06, "H10": 0.07, "H11": 0.06, "H12": 0.1, "H13": 0.47, "H14": 0.07, "H15": 0.44, "H16": 0.06, "C1": 0.4, "C2": 0.35, "C3": -0.08, "C4": 1.66, "C5": 1.68, "C6": -0.09, "C7": 0.4, "C8": 0.35, "O1": -0.81, "O2": -1.25, "O3": -1.15, "O4": -0.85, "O5": -1.15, "O6": -1.25, "S1": -0.42, "S2": -0.74, "S3": -0.77, "S4": -0.42}, "mean_basin_volumes_Å3": {"N": 11.6, "H": 5.7, "Mo": 12.7, "C": 7.3, "O": 16.8, "S": 29.6}}, "structure": {"cell": {"a": 8.871, "b": 5.628, "c": 17.417, "beta": 92.32}, "sites": [["N", "2a", 0.0164, -0.0104, 0.3773], ["N", "2a", 0.441, 0.9732, 0.8897], ["H", "2a", -0.0063, 0.3081, 0.6274], ["H", "2a", 0.0326, 0.2923, 0.9509], ["H", "2a", 0.0578, 0.5495, 0.5838], ["H", "2a", 0.087, 0.8383, 0.9697], ["H", "2a", 0.1244, 0.9884, 0.0593], ["H", "2a", 0.1322, 0.3855, 0.4602], ["H", "2a", 0.2477, 0.9859, 0.3604], ["H", "2a", 0.2138, 0.3437, 0.1735], ["H", "2a", 0.3019, 0.3724, 0.4103], ["H", "2a", 0.2905, 0.9511, 0.6243], ["H", "2a", 0.3256, 0.5792, 0.2102], ["H", "2a", 0.3736, 0.2813, 0.0665], ["H", "2a", 0.3963, 0.9658, 0.9431], ["H", "2a", 0.4196, 0.7503, 0.5828], ["H", "2a", 0.4169, 0.1398, 0.8693], ["H", "2a", 0.4767, 0.0488, 0.6062], ["Mo", "2a", 0.0475, 0.6397, 0.7372], ["Mo", "2a", 0.3237, 0.6832, 0.8211], ["C", "2a", 0.0818, 0.8264, 0.032], ["C", "2a", 0.1707, 0.052, 0.4032], ["C", "2a", 0.1837, 0.3204, 0.4086], ["C", "2a", 0.2115, 0.9366, 0.4801], ["C", "2a", 0.318, 0.6531, 0.0627], ["C", "2a", 0.3289, 0.4093, 0.1798], ["C", "2a", 0.3843, 0.9352, 0.5862], ["C", "2a", 0.3946, 0.4404, 0.1015], ["O", "2a", 0.0649, 0.9673, 0.2111], ["O", "2a", 0.1347, 0.7873, 0.5101], ["O", "2a", 0.1698, 0.6257, 0.0596], ["O", "2a", 0.3126, 0.4958, 0.8965], ["O", "2a", 0.3397, 0.0226, 0.5104], ["O", "2a", 0.3841, 0.8293, 0.0419], ["S", "2a", 0.0885, 0.458, 0.3252], ["S", "2a", 0.1289, 0.9533, 0.8162], ["S", "2a", 0.2714, 0.4518, 0.7121], ["S", "2a", 0.4395, 0.1995, 0.2383]], "relaxed_in": "r²SCAN+rVV10", "starting_structure": "a measured one from the Crystallography Open Database"}, "ground_state": {"method": "r²SCAN+rVV10", "program": "our DFT code", "energy_above_hull_meV_per_atom": 185, "magnetic_order": "none"}, "notes_on_the_results": {"notes": ["The basins leave out 4% of the cell, where the density is under 0.001 electrons per bohr³."]}, "run_times": {"this_property": ["Our DFT code, r²SCAN+rVV10 single point with Bader charges (76 atoms, 60 k-points): 85 s on 16 vCPUs (Intel Xeon)."]}}